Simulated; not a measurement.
{"formula": "Ga2GeO4", "space_group": "Ama2", "property": "Pockels effect", "method": {"name": "r²SCAN perturbation theory for χ⁽²⁾, the Raman tensors, the Born charges and the vibrations at Γ, in a clamped cell at 0 K and at low optical frequency", "program": "The DFT code, with our own scripts for combining those by Veithen, Gonze and Ghosez's formula", "known_error": "In our tests on ten bulk crystals with gaps over 1.5 eV in r²SCAN, a main entry was typically 16% from the measured one and 0.6 to 1.3 times it, but three or four times off against films of AlN and GaN, and other entries were rougher."}, "notes": ["r is in Voigt's notation, with x, y and z along a, b and c. Symmetry gives the entries that aren't listed, and all change sign in the inverted crystal.", "Each largest value is over all polarisations of the light and directions of the field. The field's sense, which isn't given, is the one that makes r positive, and its parts' signs follow that.", "A field E changes the refractive index n by −n³rE/2.", "The remaining notes are on the crystal's structure and ground state.", "The gap in r²SCAN is typically 20 to 30% too narrow, by our tests."], "structure": {"cell": {"a": 8.284, "b": 9.78, "c": 5.077}, "sites": [["Ga", "8c", 0.0505, 0.1667, 0], ["Ge", "4b", 0.25, 0.0807, 0.4879], ["O", "4a", 0, 0, 0.1148], ["O", "4b", 0.25, 0.1902, 0.1768], ["O", "8c", 0.0786, 0.1971, 0.6438]], "relaxed_in": "r²SCAN", "starting_structure": "a guess, made by putting other elements into another crystal's structure, and relaxing or resizing it with learned potentials"}, "values": {"largest_r_pm_per_V": 4.88, "largest_n3r_pm_per_V": 34.1, "largest_n3r_over_the_permittivity_along_the_field_pm_per_V": 3.23, "of_the_largest_r": {"light_polarised": "at θ = 43° from z and φ = 0° from x", "field": "at θ = 57° from z and φ = 0° from x", "electrons_part_pm_per_V": 0.94, "ions_part_pm_per_V": 3.94, "clamped_permittivity_along_the_field": 11.4, "vibrations_that_give_most": [{"frequency_cm-1": 129, "part_pm_per_V": 2.7, "kinetic_energy": "68% on O and 24% on Ge"}]}, "of_the_largest_n3r_over_the_permittivity": {"light_polarised": "at θ = 37° from z and φ = 0° from x", "field": "at θ = 34° from z and φ = 0° from x", "refractive_index": 1.915, "r_pm_per_V": 4.48, "electrons_part_pm_per_V": 1.13, "ions_part_pm_per_V": 3.35, "clamped_permittivity_along_the_field": 9.75, "vibrations_that_give_most": [{"frequency_cm-1": 129, "part_pm_per_V": 1.72, "kinetic_energy": "68% on O and 24% on Ge"}, {"frequency_cm-1": 132, "part_pm_per_V": 0.58, "kinetic_energy": "70% on Ge, 20% on O and 10% on Ga"}]}, "r_pm_per_V": {"r51": 4.11, "r33": 3.16, "r13": 2.07, "r23": 1.71, "r42": 1.3}, "electrons_parts_pm_per_V": {"r51": 0.49, "r33": 1.36, "r13": 0.51, "r23": 0.12, "r42": 0.11}, "ions_parts_pm_per_V": {"r51": 3.62, "r33": 1.8, "r13": 1.55, "r23": 1.6, "r42": 1.2}, "refractive_indices_for_light_polarised": {"along a": 1.888, "along b": 1.834, "along c": 1.931}}, "ground_state": {"method": "r²SCAN", "program": "dft", "energy_above_hull_meV_per_atom": 124, "magnetic_order": "none"}, "notes_on_the_results": {"notes": ["The electrons' response keeps r²SCAN's own gap, which is about 3.9 eV on its k-mesh, though a mesh can miss the band edges. The cell is clamped, as above its acoustic resonances, so the part that a piezoelectric strain adds is left out.", "The product n³r is largest for about the same light and field as r."]}, "run_times": {"this_property": ["r²SCAN DFPT Raman tensors and χ⁽²⁾ with their ground state (14 atoms, 18 k-points, 75-point k-mesh for the density and further k-points of its own for the field's response): 38 s on 16 vCPUs (AMD EPYC).", "r²SCAN DFPT Γ-point phonons, permittivity and Born charges with their ground state (14 atoms, 48 k-points, further k-points of its own for the field's response): 24 s on 16 vCPUs (AMD EPYC).", "Together these used 17 vCPU-minutes."]}}